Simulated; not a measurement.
{"formula": "Ag2PdO2", "space_group": "Immm", "property": "relaxed structure and formation energy", "method": {"name": "r²SCAN", "program": "dft", "known_error": "On oxides and halides in our tests, it missed measured formation enthalpies by 0.07 eV per atom and volumes by 1% on average. Its competing phases and elements may have used any of our builds. Put on one zero, their energies agreed within 0.13 meV per atom in nine of ten, but about one magnetic run in fifty ended in another state."}, "notes": ["A learned potential took the relaxation's first steps, and DFT finished it. No distortion of lower symmetry was looked for, except any that an order of spins or orbitals brings, so the crystal may be unstable against one.", "The hull is built from a list of measured and predicted phases of these elements, in the same method. Most of those were relaxed by a learned potential and then loosely by DFT, which in a few left the potential's cell as it was.", "In our tests the cohesive energies of 22 transition metals missed by 0.4 eV per atom on average, and a compound carries its elements' errors in proportion.", "The formation energy is relative to fcc Ag, fcc Pd (ferromagnetic in r²SCAN, unlike the real metal; the moments lower that metal by about 10 meV per Pd atom) and O₂ molecules.", "r²SCAN puts Cu's and Ag's filled d levels too high, so such a compound's gap is typically 0.8 to 1.5 eV too narrow, and can close."], "caution": "Some of these results are doubtful; see the notes after them.", "values": {"formation_energy_eV_per_atom": -0.317, "energy_above_hull_meV_per_atom": 33, "cohesive_energy_eV_per_atom": 3.42, "band_gap_eV": 0.26, "gap_is_direct": false, "least_direct_gap_eV": 1.13, "density_g_per_cm3": 8.63, "volume_Å3_per_atom": 13.62, "magnetic_order": "none", "dimensions_of_bonding": 3, "is_polar": false, "nearest_neighbours_Å": {"Pd–O": 2.04, "Ag–O": 2.28}, "neighbours": {"Ag": "4 O (2 at 2.28 and 2 at 2.64 Å, the nearest two 178° apart), 3 Ag (1 at 2.83 and 2 at 3.01 Å) and 4 Pd at 3.07 Å", "Pd": "4 O at 2.04 Å, 2 Pd at 3.01 Å and 8 Ag at 3.07 Å", "O": "2 Pd at 2.04 Å (95° apart) and 4 Ag (2 at 2.28 and 2 at 2.64 Å)"}, "lowest_mixture_of_other_formulas": [{"formula": "AgPdO2", "space_group": "P2/m", "share_of_atoms": 0.8, "formation_energy_eV_per_atom": -0.437, "structure_is_from": "the Materials Project"}, {"formula": "Ag", "share_of_atoms": 0.2}], "energy_above_that_mixture_meV_per_atom": 33}, "measured": ["Measured at an unlisted temperature: a = 3.008 Å, b = 4.555 Å and c = 9.898 Å (Schreyer and Jansen, Solid State Sciences, 2001; COD 1509691). The relaxed volume is 0.5% larger. In the measured cell, the relaxed fractional coordinates put every atom within 0.02 Å of its measured place.", "Measured: volume 13.56 Å³/atom (diffraction)."], "structure": {"cell": {"a": 3.01, "b": 4.554, "c": 9.938}, "sites": [["Ag", "4i", 0, 0, 0.3576], ["Pd", "2a", 0, 0, 0], ["O", "4j", 0.5, 0, 0.1392]], "relaxed_in": "r²SCAN", "before_relaxation": {"source": "a measured one from the Crystallography Open Database", "space_group": "Immm", "cell": {"a": 3.008, "b": 4.555, "c": 9.898}, "sites": [["Ag", "4i", 0, 0, 0.3576], ["Pd", "2a", 0, 0, 0], ["O", "4j", 0.5, 0, 0.1373]]}}, "notes_on_the_results": {"notes": ["With a gap as narrow as this crystal's, r²SCAN can put the wrong valley lowest, as it does in Ge.", "Through its 4 O, Ag shares edges with 4 Ag and 1 Pd, and corners with 4 Ag (Ag–O–Ag 69 to 178°) and 6 Pd. Through its 4 O, Pd shares edges with 2 Ag and 2 Pd, and corners with 12 Ag.", "Learned potentials relaxed some other structures of this formula and put them higher, and DFT didn't calculate them. The nearest is in space group R-3m, and is estimated to lie about 70 meV per atom higher.", "The relaxed crystal is itself among the listed phases, one from the Materials Project, and the Materials Project or the COD lists a sample in its space group.", "No moments survive from a start with parallel spins.", "The band gap is indirect, from the zone-boundary point k = (0.5, 0.5, 0.5) to Γ. The least direct gap lies at Γ. Here k is in the reciprocal axes of the conventional cell."]}, "run_times": {"relaxation_and_ground_state": ["r²SCAN single point, 4 runs (5 atoms): from 5 s (200 k-points, light settings) to 7 s (512 k-points) on 4 vCPUs (AMD EPYC), summing to 25 s.", "r²SCAN relaxation, 2 runs (5 atoms): 9 s (512 k-points, 2 steps) and 13 s (320 k-points, 7 steps) on 4 vCPUs (AMD EPYC).", "r²SCAN single point with band energies, 2 runs (5 atoms, 320 k-points): 6 s (bands at 21 k-points) and 12 s (bands at 307 k-points) on 4 vCPUs (AMD EPYC).", "Together these used 4.3 vCPU-minutes."]}}